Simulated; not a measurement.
{"formula": "Sr9Cr5O18", "space_group": "Cmc2_1", "property": "refractive index and optical absorption", "method": {"name": "r²SCAN+U by independent particles, moved to HSE06's gap, without excitons, local fields, phonons or spin–orbit coupling", "program": "dft", "known_error": "We have no test on magnets, and in our tests on 54 other crystals with direct gaps over 1.2 eV, it missed the refractive index measured below the gap by 3% on average."}, "notes": ["HSE06 can hold up moments and open a false gap in a compound that is really a metal, as many with one d electron or a mixed valence are.", "The onsets share the error of HSE06's gap. In our tests on 44 magnetic insulators of 3d metals, HSE06 missed the measured gap, mostly an edge of absorption, by 0.7 eV on average, and was usually too wide.", "Coordinates of k are in the reciprocal axes of the conventional cell.", "The remaining notes are on the crystal's structure and ground state.", "In our tests on oxides, the gap in r²SCAN with a U missed measured ones by 0.5 eV on average, and was about as often too wide as too narrow.", "r²SCAN+U can choose the wrong magnetic order, or give one to a crystal that really has none."], "caution": "Some of these results are doubtful; see the notes after them.", "values": {"refractive_index_at_long_wavelengths": 2.01, "electronic_permittivity": 4.03, "refractive_index_at_589_nm": 2.11, "refractive_index_at_589_nm_by_polarisation": {"along a": 2.13, "along b": 2.11, "along c": 2.1}, "birefringence_at_long_wavelengths": 0.017, "birefringence_at_589_nm": 0.034, "abbe_number": null, "onset_of_direct_absorption_at_1_per_μm_eV": 2.19, "onset_above_band_gap_eV": 0.15, "onset_of_direct_absorption_at_10_per_μm_eV": 2.92, "direct_absorption_at_589_nm_per_μm": 0, "efficiency_of_an_ideal_solar_cell_0.5_μm_thick_by_direct_absorption_percent": 10.3}, "structure": {"cell": {"a": 30.098, "b": 5.403, "c": 10.797}, "sites": [["Sr", "4a", 0, -0.0115, 0], ["Sr", "8b", 0.0841, 0.0057, 0.247], ["Sr", "8b", 0.0845, 0.4854, 0.0003], ["Sr", "8b", 0.2033, -0.0002, 0.748], ["Sr", "8b", 0.2059, 0.4845, 0.9976], ["Cr", "4a", 0, 0.4343, 0.7811], ["Cr", "8b", 0.1443, 0.0094, 0.4977], ["Cr", "8b", 0.1536, 0.4995, 0.7478], ["O", "4a", 0, 0.1025, 0.7589], ["O", "4a", 0, 0.4773, 0.9466], ["O", "8b", 0.0525, 0.4611, 0.2274], ["O", "8b", 0.0782, 0.0057, 0.4985], ["O", "8b", 0.145, 0.2436, 0.8686], ["O", "8b", 0.1414, 0.2728, 0.6288], ["O", "8b", 0.1412, 0.2745, 0.3671], ["O", "8b", 0.1461, 0.2444, 0.1263], ["O", "8b", 0.2117, 0.0292, 0.497], ["O", "8b", 0.2129, 0.4987, 0.7483]], "relaxed_in": "r²SCAN+U (U = 1 eV on Cr)", "starting_structure": "a calculated one from the Materials Project"}, "ground_state": {"method": "r²SCAN+U", "program": "dft", "energy_above_hull_meV_per_atom": 0, "magnetic_order": "ferrimagnetic", "kind_of_order_is_decided_in_this_method": false}, "notes_on_the_results": {"notes": ["Every transition is moved up by 1.61 eV, which makes the least direct gap 2.12 eV, as in HSE06. The band gap in HSE06 is 2.04 eV, and without a phonon or the flip of a spin nothing is absorbed between the two.", "The transition across r²SCAN+U's least direct gap, at a point near k = (0.17, 0.14, 0), is forbidden or nearly so: its Kane energy 2|p|²/m is under 0.01 eV. The first transition at that point whose mean Kane energy is 1 eV or more lies 2.94 eV higher.", "Some polarisation reaches 1 per μm at 2.14 eV, and each has done so by 2.58 eV. But they don't all reach it at once until 2.89 eV. By axis, it is first reached at 2.14 eV along a, 2.24 eV along b and 2.58 eV along c.", "Up to 9 eV, the mean ε₂, smoothed by 0.1 eV, has peaks of 0.82 at 2.9 eV, 1.3 at 4.0 eV and 2.0 at 5.2 eV.", "The mean index rises by 0.0767 from 656 to 486 nm, for an Abbe number of 14.6, which doesn't count, since the crystal absorbs at or near those wavelengths.", "Sunlight (AM1.5G) offers 13.7 mA/cm² above the band gap of 2.04 eV, of which a film 500 nm thick on a mirror, with no reflection at its front, absorbs 6.5 by direct transitions. With only the radiative loss of a perfect absorber with that gap, a film's efficiency would be 10.3%. That is as uncertain as the absorption near the edge.", "The shift exceeds the gap that it corrects, so the strength of the absorption near the edge is uncertain. Where that absorption is strong, the index is uncertain too, even at long wavelengths. In a magnet one shift for all transitions is crude, and those within an ion's own shell, which colour many such crystals, are missing.", "The remaining notes are on the crystal's structure and ground state.", "The magnetic order is undecided, since the lowest states are too close to rank with confidence."]}, "run_times": {"this_property": ["HSE06 single point with band energies (64 atoms, 6 k-points, bands at 6 k-points, spin-polarised): 3.3 min on 32 vCPUs (Intel Xeon).", "r²SCAN+U single point with independent-particle optics (64 atoms, 60 k-points, 30-point k-mesh for the optics, 596 bands, k·p interpolation between the k-points, spin-polarised): 15 min on 16 vCPUs (Intel Xeon).", "r²SCAN+U single point with independent-particle optics (64 atoms, 60 k-points, 1 k-point for the optics, 221 empty bands, spin-polarised): 22 min on 16 vCPUs (Intel Xeon).", "Together these used 12 vCPU-hours."]}}